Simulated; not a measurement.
{"series": "Wet etching of SiH(SiH₃)₂–SiH₃, with no further water molecules", "what_changes": "the etchant", "about": "These values are gathered from the members' own records, and the series may have further members that aren't given here. A pair of members is compared in the methods that have both. The methods disagree on it if two put it in opposite orders, each by more than any stated margin, and it's otherwise too close to tell if one is within that margin. Signs are counted likewise. A percentage is null where the mean size is within the margin. Agreement between methods doesn't show that they're right.", "quantities": [{"quantity": "the free-energy barrier at 25 °C, in kJ/mol, as the largest rise from the separate reactants, their complex or an intermediate", "methods_and_checks": ["Each cluster is a free molecule, whose name gives the bond that breaks after a dash, or as atoms 1 and 2 of its SMILES, and one step's rate isn't a film's etch rate. The functionals' values are def2-TZVPD single points by PySCF 2.15.1, in SMD water unless another continuum is named, on B3LYP-D4's structures, which a learned potential proposed, and with B3LYP-D4's vibrations. Any CCSD(T) is Psi4 1.11's DLPNO, with MP2's correction to the basis limit and ωB97M-V's solvation. The separate reactants are the cluster alone, and the etchant with its waters, each at 1 mol/L but for water, which is pure. Every method's barrier is along the path whose top is the lowest found by ωB97M-V, though it may start from a minimum beside that path, and every method's highest free energy is on that same path, which needn't be the lowest by the other methods. These calculations missed their check against measurements. ωB97M-V's barriers are 13 kJ/mol (17%) off on average for molecules in water, and order 49 of 53 clearly different pairs rightly, but its differences are about as far off as the measured ones are large. Against films' etch rates it's 27 kJ/mol (30%) off for Si, Ge and their compounds, and 44 (54%) too low for metals' oxides. It orders only 24 of 35 clear pairs of films rightly, and wrongly makes nitride faster than silica in dilute HF, and Ge slower than Si in H₂O₂.", {"for": ["OH⁻", "F⁻", "HF₂⁻", "HO₂⁻, as an oxidant"], "about": "The continuum alone hydrates a small ion too weakly, so with few waters the separate reactants lie too high, by tens of kJ/mol where there are none, and the levels above them are too low. The barrier can still be much higher, with so little water to carry a proton or hydrate the group that leaves."}, {"for": ["OH⁻"], "about": "Water's own path also runs in such a bath, so a barrier above water's doesn't mean that this etchant slows the step."}, {"for": ["H₂O₂, as an oxidant", "HO₂⁻, as an oxidant"], "about": "In our oxidations by peroxides, ωB97M-V is on average 14 kJ/mol (about 12% of the barrier) above CCSD(T) at 100 highest saddles whose O–O is over 1.7 Å, by up to 49, but on average level with it at 292 shorter ones. So a barrier with a long O–O is probably too high, and its choice between two mechanisms with unlike O–O lengths is unreliable."}, {"for": ["H₂O₂, as an oxidant", "HO₂⁻, as an oxidant"], "about": "The products' complex is the lowest oxidised form that was found, which may lie further steps beyond the last saddle."}], "members": [{"member": "water", "note": "Direct.", "ωB97M-V": 180.4, "PBE0-D3(BJ)": 180.5, "r²SCAN-D4": 179.9, "LC-ωPBE-D3(BJ)": 196.9, "CCSD(T)": 194.2, "ωB97M-V in C-PCM": 183.6}, {"member": "OH⁻", "note": "Associative.", "ωB97M-V": 30.3, "PBE0-D3(BJ)": 34.8, "r²SCAN-D4": 28.2, "LC-ωPBE-D3(BJ)": 36.7, "CCSD(T)": 35.1, "ωB97M-V in C-PCM": 24.9}, {"member": "HF", "note": "Direct.", "ωB97M-V": 187.6, "PBE0-D3(BJ)": 190.3, "r²SCAN-D4": 176.2, "LC-ωPBE-D3(BJ)": 192.4, "CCSD(T)": 202.8, "ωB97M-V in C-PCM": 191.3}, {"member": "F⁻", "note": "Associative. Its record lists a doubt.", "ωB97M-V": 63.0, "PBE0-D3(BJ)": 73.2, "r²SCAN-D4": 71.4, "LC-ωPBE-D3(BJ)": 77.5, "CCSD(T)": 61.8, "ωB97M-V in C-PCM": 64.5}, {"member": "HF₂⁻", "note": "Direct. Its record lists a doubt.", "ωB97M-V": 83.5, "PBE0-D3(BJ)": 91.9, "r²SCAN-D4": 87.1, "LC-ωPBE-D3(BJ)": 105.4, "CCSD(T)": 92.3, "ωB97M-V in C-PCM": 84.3}, {"member": "H₂O₂, as an oxidant", "note": "Oxidation in one step. Its record lists a doubt.", "ωB97M-V": 159.4, "LC-ωPBE-D3(BJ)": 176.1, "ωB97M-V in C-PCM": 169.1}, {"member": "HO₂⁻, as an oxidant", "note": "Oxidation in several steps.", "ωB97M-V": 27.7, "PBE0-D3(BJ)": 25.0, "r²SCAN-D4": 21.3, "CCSD(T)": 25.5, "ωB97M-V in C-PCM": 28.8}]}, {"quantity": "the path's highest free energy above the separate reactants at 25 °C, in kJ/mol", "methods_and_checks": ["Each cluster is a free molecule, whose name gives the bond that breaks after a dash, or as atoms 1 and 2 of its SMILES, and one step's rate isn't a film's etch rate. The functionals' values are def2-TZVPD single points by PySCF 2.15.1, in SMD water unless another continuum is named, on B3LYP-D4's structures, which a learned potential proposed, and with B3LYP-D4's vibrations. Any CCSD(T) is Psi4 1.11's DLPNO, with MP2's correction to the basis limit and ωB97M-V's solvation. The separate reactants are the cluster alone, and the etchant with its waters, each at 1 mol/L but for water, which is pure. Every method's barrier is along the path whose top is the lowest found by ωB97M-V, though it may start from a minimum beside that path, and every method's highest free energy is on that same path, which needn't be the lowest by the other methods. These calculations missed their check against measurements. ωB97M-V's barriers are 13 kJ/mol (17%) off on average for molecules in water, and order 49 of 53 clearly different pairs rightly, but its differences are about as far off as the measured ones are large. Against films' etch rates it's 27 kJ/mol (30%) off for Si, Ge and their compounds, and 44 (54%) too low for metals' oxides. It orders only 24 of 35 clear pairs of films rightly, and wrongly makes nitride faster than silica in dilute HF, and Ge slower than Si in H₂O₂.", {"for": ["OH⁻", "F⁻", "HF₂⁻", "HO₂⁻, as an oxidant"], "about": "The continuum alone hydrates a small ion too weakly, so with few waters the separate reactants lie too high, by tens of kJ/mol where there are none, and the levels above them are too low. The barrier can still be much higher, with so little water to carry a proton or hydrate the group that leaves."}, {"for": ["OH⁻"], "about": "Water's own path also runs in such a bath, so a barrier above water's doesn't mean that this etchant slows the step."}, {"for": ["H₂O₂, as an oxidant", "HO₂⁻, as an oxidant"], "about": "In our oxidations by peroxides, ωB97M-V is on average 14 kJ/mol (about 12% of the barrier) above CCSD(T) at 100 highest saddles whose O–O is over 1.7 Å, by up to 49, but on average level with it at 292 shorter ones. So a barrier with a long O–O is probably too high, and its choice between two mechanisms with unlike O–O lengths is unreliable."}, {"for": ["H₂O₂, as an oxidant", "HO₂⁻, as an oxidant"], "about": "The products' complex is the lowest oxidised form that was found, which may lie further steps beyond the last saddle."}], "members": [{"member": "water", "ωB97M-V": 180.4, "PBE0-D3(BJ)": 180.5, "r²SCAN-D4": 179.9, "LC-ωPBE-D3(BJ)": 196.9, "CCSD(T)": 194.2, "ωB97M-V in C-PCM": 183.6}, {"member": "OH⁻", "ωB97M-V": 30.3, "PBE0-D3(BJ)": 34.8, "r²SCAN-D4": 28.2, "LC-ωPBE-D3(BJ)": 36.7, "CCSD(T)": 35.1, "ωB97M-V in C-PCM": 21.2}, {"member": "HF", "ωB97M-V": 187.6, "PBE0-D3(BJ)": 190.3, "r²SCAN-D4": 176.2, "LC-ωPBE-D3(BJ)": 192.4, "CCSD(T)": 202.8, "ωB97M-V in C-PCM": 191.3}, {"member": "F⁻", "ωB97M-V": 38.3, "PBE0-D3(BJ)": 51.9, "r²SCAN-D4": 42.1, "LC-ωPBE-D3(BJ)": 69.2, "CCSD(T)": 43.5, "ωB97M-V in C-PCM": 37.5}, {"member": "HF₂⁻", "ωB97M-V": 83.5, "PBE0-D3(BJ)": 91.9, "r²SCAN-D4": 87.1, "LC-ωPBE-D3(BJ)": 105.4, "CCSD(T)": 92.3, "ωB97M-V in C-PCM": 84.3}, {"member": "H₂O₂, as an oxidant", "ωB97M-V": 159.4, "LC-ωPBE-D3(BJ)": 176.1, "ωB97M-V in C-PCM": 169.1}, {"member": "HO₂⁻, as an oxidant", "ωB97M-V": 22.4, "PBE0-D3(BJ)": 25.0, "r²SCAN-D4": 21.3, "CCSD(T)": 25.5, "ωB97M-V in C-PCM": 28.8}]}, {"quantity": "the free energy of the whole reaction with the neutral reagent, between separate molecules with no explicit water at 25 °C, in kJ/mol", "methods_and_checks": ["Each cluster is a free molecule, whose name gives the bond that breaks after a dash, or as atoms 1 and 2 of its SMILES, and one step's rate isn't a film's etch rate. The functionals' values are def2-TZVPD single points by PySCF 2.15.1, in SMD water unless another continuum is named, on B3LYP-D4's structures, which a learned potential proposed, and with B3LYP-D4's vibrations. Any CCSD(T) is Psi4 1.11's DLPNO, with MP2's correction to the basis limit and ωB97M-V's solvation. The separate reactants are the cluster alone, and the etchant with its waters, each at 1 mol/L but for water, which is pure.", "Against eight measured equilibria, ωB97M-V's net reactions are 28 kJ/mol (109%) too favourable for the four in which HF replaces a borate's OH, and 6 (47%) off on average for the rest.", {"for": ["HF"], "about": "Against the NBS tables (Wagman et al., J. Phys. Chem. Ref. Data 11, Suppl. 2, 1982), ωB97M-V in SMD hydrates a lone HF 14 kJ/mol (43%) too weakly, and a water 4 kJ/mol (16%) too strongly, which by itself makes the side with HF too high."}], "members": [{"member": "water", "ωB97M-V": -60.4, "PBE0-D3(BJ)": -39.5, "r²SCAN-D4": -52.9, "LC-ωPBE-D3(BJ)": -45.9, "CCSD(T)": -53.1, "ωB97M-V in C-PCM": -64.4}, {"member": "HF", "ωB97M-V": -92.4, "PBE0-D3(BJ)": -68.5, "r²SCAN-D4": -85.0, "LC-ωPBE-D3(BJ)": -76.4, "CCSD(T)": -84.6, "ωB97M-V in C-PCM": -93.7}, {"member": "H₂O₂, as an oxidant", "ωB97M-V": -477.9, "PBE0-D3(BJ)": -451.6, "r²SCAN-D4": -464.6, "LC-ωPBE-D3(BJ)": -467.2, "CCSD(T)": -485.8, "ωB97M-V in C-PCM": -480.0}], "agreement": {"margin": 4.0, "all methods": {"on_each_member's_sign": {"agree": 3, "disagree": 0}, "on_each_pair's_order": {"agree": 3, "disagree": 0}}, "PBE0-D3(BJ) against ωB97M-V": {"on_each_member's_sign": {"agree": 3, "disagree": 0}, "on_each_pair's_order": {"agree": 3, "disagree": 0}, "mean_difference": 23.7, "mean_absolute_difference_as_percent_of_the_mean_size": 11.3, "mean_absolute_difference_in_changes_between_members_as_percent_of_their_mean_size": 1.3}, "r²SCAN-D4 against ωB97M-V": {"on_each_member's_sign": {"agree": 3, "disagree": 0}, "on_each_pair's_order": {"agree": 3, "disagree": 0}, "mean_difference": 9.4, "mean_absolute_difference_as_percent_of_the_mean_size": 4.5, "mean_absolute_difference_in_changes_between_members_as_percent_of_their_mean_size": 1.4}, "LC-ωPBE-D3(BJ) against ωB97M-V": {"on_each_member's_sign": {"agree": 3, "disagree": 0}, "on_each_pair's_order": {"agree": 3, "disagree": 0}, "mean_difference": 13.7, "mean_absolute_difference_as_percent_of_the_mean_size": 6.5, "mean_absolute_difference_in_changes_between_members_as_percent_of_their_mean_size": 1.3}, "CCSD(T) against ωB97M-V": {"on_each_member's_sign": {"agree": 3, "disagree": 0}, "on_each_pair's_order": {"agree": 3, "disagree": 0}, "mean_difference": 2.4, "mean_absolute_difference_as_percent_of_the_mean_size": 3.6, "mean_absolute_difference_in_changes_between_members_as_percent_of_their_mean_size": 3.8}, "ωB97M-V in C-PCM against ωB97M-V": {"on_each_member's_sign": {"agree": 3, "disagree": 0}, "on_each_pair's_order": {"agree": 3, "disagree": 0}, "mean_difference": -2.47, "mean_absolute_difference_as_percent_of_the_mean_size": 1.2, "mean_absolute_difference_in_changes_between_members_as_percent_of_their_mean_size": 0.6}}}]}